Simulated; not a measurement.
{"formula": "SbSI", "space_group": "Pnma", "property": "the elastic constants, and the bulk, shear and Young's moduli", "method": {"name": "small strains, starting from the crystal as relaxed in revPBE", "program": "our DFT code", "run_in": "revPBE", "as_run": ["Our DFT code strained the relaxed crystal, in revPBE."], "by_quantity": ["elastic constant C₁₁, elastic constant C₁₂, elastic constant C₁₃, elastic constant C₃₃, elastic constant C₄₄, elastic constant C₆₆: revPBE; from a calculation that gave no moduli"], "in_general": "The cell is strained slightly along each independent direction, its atoms are relaxed, and the elastic constants are read from the stresses, in the ground state's own method and magnetic order. The moduli are Hill's means for a dense polycrystal at 0 K. They say how a perfect crystal gives at first, and nothing of when it yields or breaks. Our DFT code, VASP or ABINIT gives the forces and stresses, and our own scripts fit the constants to them. Outside our DFT code they also relax the atoms, and they correct VASP's stress for its cutoff."}, "notes": ["Our DFT code strained the relaxed crystal, in revPBE."], "caution": "Some of these results are doubtful; see the notes after them.", "structure": {"cell": {"a": 12.187, "b": 4.213, "c": 12.21}, "sites": [["Sb", "4c", 0.0581, 0.25, 0.1169], ["S", "4c", 0.381, 0.25, 0.4801], ["I", "4c", 0.0318, 0.25, 0.7189]], "relaxed_in": "revPBE", "starting_structure": "a measured one from the Crystallography Open Database"}, "values": {"bulk_modulus_in_GPa": null, "shear_modulus_in_GPa": null, "Young's_modulus_in_GPa": null}, "notes_on_the_results": {"notes": ["Elastic constants in GPa (atoms relaxed under strains of about 1%, x along a and y in the plane of a and b): C₁₁ = 0.8, C₁₂ = −0.1, C₁₃ = 0.2, C₂₂ = 29.1, C₂₃ = 0.1, C₃₃ = 0.7, C₄₄ = 0.0, C₅₅ = 0.1, C₆₆ = −0.1.", "No moduli are given, since the strain ε₆ costs too little to tell whether the crystal is mechanically stable."], "on_the_method": {"caveats": ["Its layers, chains or molecules are all but unbound in this functional, so its volume probably depends on where the relaxation stopped."]}}, "run_times": {"this_calculation": ["Our DFT code, revPBE relaxation in a fixed cell for the elastic constants, 6 runs (12 atoms, 32 k-points): from 42 s (6 steps) to 84 s (13 steps) on 16 vCPUs, summing to 6.2 min.", "Our DFT code, revPBE relaxation in a fixed cell for the elastic constants (12 atoms, 32 k-points, 3 steps): 54 s on 4 vCPUs (AMD EPYC).", "Together these used 1.7 vCPU-hours."]}}